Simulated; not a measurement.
{"formula": "YCoIrB2", "space_group": "I-4m2", "property": "plasma frequency and Fermi velocity", "method": {"name": "r²SCAN", "program": "The DFT code and BoltzTraP2 26.3.1", "known_error": "In our tests on 28 metals, its plasma frequencies missed the measured ones by 13% in the median and were mostly too high, most of all in the magnets Fe and FeSn, at 1.7 and 2.6 times the measured."}, "notes": ["BoltzTraP2 interpolated the bands from 264 irreducible k-points. The sums over the Fermi surface are at 300 K, without spin–orbit coupling. The plasma frequency is Drude's, unscreened. All electrons are taken to have one mean free path λ, which isn't calculated. Correlations that make electrons heavier are left out.", "The remaining notes are on the crystal's structure and ground state.", "r²SCAN puts the magnetic metals Cr, Fe and Co too low in energy beside many of their compounds, so one that has been made can seem unstable, most of all where that element is among its competing phases."], "structure": {"cell": {"a": 3.689, "c": 9.534}, "sites": [["Y", "2a", 0, 0, 0], ["Co", "2c", 0, 0.5, 0.25], ["Ir", "2d", 0, 0.5, 0.75], ["B", "4e", 0, 0, 0.3514]], "relaxed_in": "r²SCAN", "starting_structure": "a calculated one from the Alexandria database"}, "values": {"plasma_frequency_eV": 4.64, "rms_fermi_velocity_1e5_m_per_s": 6.09, "resistivity_times_mean_free_path_1e-16_ohm_m2": 14.5, "lowest_plasma_frequency_eV": 4.11, "highest_plasma_frequency_eV": 5.55, "resistivity_times_mean_free_path_along_best_axis_1e-16_ohm_m2": 10.6, "resistivity_times_mean_free_path_along_worst_axis_1e-16_ohm_m2": 17.7}, "ground_state": {"method": "r²SCAN", "program": "dft", "energy_above_hull_meV_per_atom": 31, "magnetic_order": "none"}, "notes_on_the_results": {"notes": ["The plasma frequency is 4.11 eV in the ab plane and 5.55 along c, with a root mean square of 4.64. On their own k-mesh, these sums have 0.29 states per eV and atom at the Fermi level.", "The resistivity times λ is 17.7 × 10⁻¹⁶ Ω m² in the ab plane and 10.6 along c, with a harmonic mean of 14.5."]}, "run_times": {"this_property": ["r²SCAN single point with band energies, 3 runs (5 atoms, 800 k-points): from 12 s (bands at 108 k-points) to 20 s (bands at 320 k-points) on 4 vCPUs (AMD EPYC), summing to 47 s.", "BoltzTraP2, band interpolation and Boltzmann transport, 2 runs (5 atoms, 4 bands): 7 s (108 irreducible k-points) and 9 s (264 irreducible k-points) on 4 vCPUs (AMD EPYC).", "Together these used 4.2 vCPU-minutes."]}}